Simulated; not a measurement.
{"formula": "BaCu4P10", "space_group": "R3m", "property": "refractive index and optical absorption", "method": {"name": "r²SCAN by independent particles, moved to HSE06's gap, without excitons, local fields, phonons or spin–orbit coupling", "program": "dft", "known_error": "In our tests on 54 crystals with direct gaps over 1.2 eV, it missed the refractive index measured below the gap by 3% on average, while Abbe numbers were about a quarter too high, and absorption near the edge was often only half the measured."}, "notes": ["The onsets share the error of HSE06's gap. In our tests on 80 compounds of Cu or Ag, HSE06 missed the measured gap by 0.35 eV on average, and was usually too narrow."], "caution": "Some of these results are doubtful; see the notes after them.", "values": {"refractive_index_at_long_wavelengths": 3.25, "electronic_permittivity": 10.6, "refractive_index_at_589_nm": 3.62, "refractive_index_at_589_nm_by_polarisation": {"across c": 3.62, "along c": 3.64}, "birefringence_at_long_wavelengths": 0.051, "birefringence_at_589_nm": 0.023, "abbe_number": null, "onset_of_direct_absorption_at_1_per_μm_eV": 0.97, "onset_above_band_gap_eV": 0.27, "onset_of_direct_absorption_at_10_per_μm_eV": 2.43, "direct_absorption_at_589_nm_per_μm": 5.7, "efficiency_of_an_ideal_solar_cell_0.5_μm_thick_by_direct_absorption_percent": 18.3}, "structure": {"cell": {"a": 7.417, "c": 17.989}, "sites": [["Ba", "3a", 0, 0, 0], ["Cu", "3a", 0, 0, 0.4749], ["Cu", "9b", 0.21, 0.79, 0.9207], ["P", "3a", 0, 0, 0.6017], ["P", "9b", 0.166, 0.834, 0.8022], ["P", "9b", 0.1709, 0.8291, 0.435], ["P", "9b", 0.1727, 0.8273, 0.312]], "relaxed_in": "r²SCAN", "starting_structure": "a guess, made by putting other elements into another crystal's structure, and relaxing or resizing it with learned potentials"}, "ground_state": {"method": "r²SCAN", "program": "dft", "energy_above_hull_meV_per_atom": 15, "magnetic_order": "none"}, "notes_on_the_results": {"notes": ["Every transition is moved up by 0.50 eV, which makes the least direct gap 0.70 eV, as in HSE06. That is also its band gap.", "The transition across r²SCAN's least direct gap, at Γ, is forbidden or nearly so: its Kane energy 2|p|²/m is under 0.01 eV. The first transition at that point whose mean Kane energy is 1 eV or more lies 2.06 eV higher.", "Some polarisation reaches 1 per μm at 0.94 eV, and at 1.03 eV all of them do, a spread of 0.08 eV. By axis, it is first reached at 1.03 eV across c and 0.94 eV along c.", "Up to 8 eV, the mean ε₂, smoothed by 0.1 eV, has a peak of 17 at 4.6 eV.", "Light of 589 nm lies above the direct gap, so the index there is the real part of a complex one, which we haven't tested and which can change fast with the wavelength. The mean index rises by 0.2531 from 656 to 486 nm, for an Abbe number of 10.4, which doesn't count, since the crystal absorbs at or near those wavelengths.", "Sunlight (AM1.5G) offers 60.5 mA/cm² above the band gap of 0.70 eV, of which a film 500 nm thick on a mirror, with no reflection at its front, absorbs 47.2. With only the radiative loss of a perfect absorber with that gap, a film's efficiency would be 18.3%. That is as uncertain as the absorption near the edge.", "The shift exceeds the gap that it corrects, so the strength of the absorption near the edge is uncertain.", "The remaining notes are on the crystal's structure and ground state.", "In r²SCAN, a gap as narrow as this crystal's is often half the real one, or less."]}, "run_times": {"this_property": ["HSE06 single point with band energies, 2 runs (15 atoms, 4×4×4 k-mesh): 29 s (bands at 1 k-point) and 51 s (bands at 3 k-points) on 16 vCPUs (AMD EPYC).", "r²SCAN single point with independent-particle optics (15 atoms, 5×5×5 k-mesh, 129 bands, k·p interpolation between the k-points): 60 s on 4 vCPUs (AMD EPYC).", "r²SCAN single point with independent-particle optics (15 atoms, 5×5×5 k-mesh, 1 k-point for the optics, 24 empty bands): 34 s on 4 vCPUs (Intel Xeon).", "Together these used 28 vCPU-minutes."]}}